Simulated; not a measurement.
{"formula": "BaCaAg2Sb2", "space_group": "P-3m1", "property": "relaxed structure and formation energy", "method": {"name": "r²SCAN+rVV10", "program": "dft", "known_error": "On compounds with a large volume per atom in our tests, it missed measured formation enthalpies by 0.06 eV per atom and volumes by 1.7% on average. Its competing phases and elements may have used one too. Put on one zero, their energies agreed within 0.13 meV per atom in nine of ten, but about one magnetic run in fifty ended in another state."}, "notes": ["A learned potential took the relaxation's first steps, and DFT finished it. No distortion of lower symmetry was looked for, except any that an order of spins or orbitals brings, so the crystal may be unstable against one.", "The hull is built from a list of measured and predicted phases of these elements, in the same method. Most of those were relaxed by a learned potential and then loosely by DFT, which in a few left the potential's cell as it was.", "In our tests the cohesive energies of 22 transition metals missed by 0.4 eV per atom on average, and a compound carries its elements' errors in proportion.", "The formation energy is relative to bcc Ba, fcc Ca, fcc Ag and rhombohedral Sb.", "Our list of phases has no other structure of this formula, so none was compared."], "caution": "Some of these results are doubtful; see the notes after them.", "values": {"formation_energy_eV_per_atom": -0.864, "energy_above_hull_meV_per_atom": 1, "cohesive_energy_eV_per_atom": 3.59, "band_gap_eV": 0.1, "gap_is_direct": false, "least_direct_gap_eV": 0.64, "density_g_per_cm3": 6.32, "volume_Å3_per_atom": 27.88, "magnetic_order": "none", "formation_energy_with_spin_orbit_eV_per_atom": -0.864, "band_gap_with_spin_orbit_eV": 0.0, "states_at_fermi_level_with_spin_orbit_per_eV_per_atom": 0.014, "dimensions_of_bonding": 3, "is_polar": false, "nearest_neighbours_Å": {"Ag–Sb": 2.77, "Ca–Ag": 3.24, "Ba–Sb": 3.57}, "neighbours": {"Ba": "6 Sb at 3.57 Å and 6 Ag at 3.75 Å", "Ca": "6 Ag at 3.24 Å and 6 Sb at 3.38 Å", "Ag": "3 Sb at 2.77 Å, 3 Ca at 3.24 Å and 3 Ba at 3.75 Å [1 more Sb at 3.66 Å]", "Sb": "3 Ag at 2.77 Å, 3 Ca at 3.38 Å and 3 Ba at 3.57 Å"}, "lowest_mixture_of_other_formulas": [{"formula": "BaAgSb", "space_group": "P6_3/mmc", "share_of_atoms": 0.5, "formation_energy_eV_per_atom": -0.925, "structure_is_from": "the Materials Project"}, {"formula": "CaAgSb", "space_group": "P-62m", "share_of_atoms": 0.5, "formation_energy_eV_per_atom": -0.805, "structure_is_by_analogy": true}], "energy_above_that_mixture_meV_per_atom": 1}, "structure": {"cell": {"a": 4.774, "c": 8.475}, "sites": [["Ba", "1a", 0, 0, 0], ["Ca", "1b", 0, 0, 0.5], ["Ag", "2d", "1/3", "2/3", 0.3], ["Sb", "2d", "1/3", "2/3", 0.7315]], "relaxed_in": "r²SCAN+rVV10", "before_relaxation": {"source": "a calculated one from the Alexandria database", "space_group": "P-3m1", "cell": {"a": 4.827, "c": 8.589}, "sites": [["Ba", "1a", 0, 0, 0], ["Ca", "1b", 0, 0, 0.5], ["Ag", "2d", "1/3", "2/3", 0.3006], ["Sb", "2d", "1/3", "2/3", 0.7313]]}}, "notes_on_the_results": {"notes": ["The values with spin–orbit coupling rest on a further run, with no atom moved. All the others leave it out. The states at the Fermi level that it has with the coupling are averaged over about 0.1 eV, and the mesh of k-points doesn't resolve so few.", "With a gap as narrow as this crystal's, r²SCAN+rVV10 can put the wrong valley lowest, as it does in Ge.", "The CaAgSb in the mixture lies 8 meV per atom below a measured form, which is in space group Pnma (COD 1509165).", "The relaxed crystal is itself among the listed phases, one from Alexandria.", "No lower state came from starting with parallel spins.", "The band gap is indirect, from Γ to M. The least direct gap lies at Γ.", "With spin–orbit coupling it has no gap, as the valence and conduction bands overlap by at least 0.06 eV.", "In r²SCAN+rVV10, a gap as narrow as this crystal's is often half the real one, or less."]}, "run_times": {"relaxation_and_ground_state": ["The learned potential PET-MAD, first guess at the structure, which DFT may not use (6 atoms): 13 s on 4 vCPUs (Intel Xeon).", "r²SCAN+rVV10 single point, 6 runs (6 atoms): from 7 s (75 k-points, spin-polarised) to 18 s (648 k-points) on 4 vCPUs (AMD EPYC), summing to 69 s.", "r²SCAN+rVV10 relaxation (6 atoms, 144 k-points, 6 steps): 17 s on 4 vCPUs (AMD EPYC).", "r²SCAN+rVV10 relaxation (6 atoms, 288 k-points, 3 steps): 8 s on 16 vCPUs (AMD EPYC).", "r²SCAN+rVV10 single point with band energies (6 atoms, 320 k-points, bands at 161 k-points): 10 s on 16 vCPUs (AMD EPYC).", "r²SCAN+rVV10 single point with band energies (6 atoms, 320 k-points, bands at 21 k-points): 15 s on 4 vCPUs (AMD EPYC).", "r²SCAN+rVV10+SOC single point with band energies (6 atoms, 196 k-points, bands at 8 k-points): 10 s on 16 vCPUs (AMD EPYC).", "r²SCAN+rVV10+SOC single point with density of states (6 atoms, 144 k-points, 1,152-point k-mesh for the density of states): 18 s on 16 vCPUs (AMD EPYC).", "Together these used 20 vCPU-minutes."]}}